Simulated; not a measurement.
{"formula": "Ta5CrRu4", "space_group": "P4/mmm", "property": "optical response and colour of a metal", "method": {"name": "r²SCAN", "program": "dft", "known_error": "In our tests on 21 metals, its reflectance near 633 nm missed the measured one by 4 percentage points in the median, but by 19 to 28 in copper, TiN and AuAl₂, and in an earlier test by 38 in VN."}, "notes": ["The spectrum is that of independent particles, without local fields or spin–orbit coupling. The free electrons' damping isn't calculated, but taken as 0.1 eV. The transitions between bands are smeared by 0.1 eV, and their lifetimes, which would smooth peaks and dips, are left out.", "A reflectance is a flat surface's at normal incidence, and the colour is that of its mirror reflection in daylight. They and ε are means over polarisations. The film is free-standing and has that mean ε, and the sunlight is AM1.5G. The sphere is far smaller than the wavelength, and a value for a range is a mean over photon energy.", "These are the figures of the magnetic order that is given, and can change much with that order. The plasma energy and colour can be far off if the moments are false.", "The lowest plasmon is taken as the first energy at which ε₁ rises through zero with an ε₂ under 2, or under 5 if that zero is sharp. The strongest peak of energy loss can lie far higher. Over 8 eV ε₁ often grazes zero, so the plasmon can be many eV wide, and another zero could have counted. Its energy hasn't been tested against measurement.", "The remaining notes are on the crystal's structure and ground state.", "r²SCAN puts the magnetic metals Cr, Fe and Co too low in energy beside many of their compounds, so one that has been made can seem unstable, most of all where that element is among its competing phases."], "caution": "The crystal's structure or ground state is in some doubt; see the notes after the results.", "structure": {"cell": {"a": 3.087, "c": 16.303}, "sites": [["Ta", "1a", 0, 0, 0], ["Ta", "2g", 0, 0, 0.206], ["Ta", "2g", 0, 0, 0.4086], ["Cr", "1d", 0.5, 0.5, 0.5], ["Ru", "2h", 0.5, 0.5, 0.1134], ["Ru", "2h", 0.5, 0.5, 0.3056]], "relaxed_in": "r²SCAN", "starting_structure": "a calculated one from the Alexandria database"}, "values": {"unscreened_plasma_energy_of_free_electrons_eV": 4.01, "least_unscreened_plasma_energy_over_polarisations_eV": 2.66, "polarisation_of_plasmon_and_onset": "across c", "lowest_plasmon_eV": 16.13, "interband_onset_eV": null, "reflectance_percent": {"450 nm": 56, "550 nm": 56, "633 nm": 54, "650 nm": 54}, "permittivity_at_633_nm": {"ε1": 10, "ε2": 26}, "interband_ε2": {"0.5 eV": 58, "0.75 eV": 53, "1 eV": 43, "1.25 eV": 33, "1.5 eV": 29, "2 eV": 26, "3 eV": 25, "5 eV": 15}, "colour_CIELAB": {"L*": 79, "a*": -1, "b*": 0, "C*": 1}, "sunlight_absorbed_by_an_opaque_piece_percent": 42, "daylight_through_a_10_nm_film_percent": 15, "width_of_hyperbolic_range_eV": 0.0, "absorption_of_a_small_sphere_in_water_um2_per_um3": {"400 to 700 nm": 8.5, "700 to 1350 nm": 4.0}, "mean_interband_ε2_from_800_to_2500_nm": 43}, "ground_state": {"method": "r²SCAN", "program": "dft", "energy_above_hull_meV_per_atom": 44, "magnetic_order": "ferromagnetic", "kind_of_order_is_decided_in_this_method": false}, "notes_on_the_results": {"notes": ["The free electrons' plasma energy is 4.01 eV (4.5 across c and 2.7 along c). The plasmon is given for light polarised across c, where the crystal conducts best. That polarisation's ε₁ first rises through zero at 0.83 eV, but with an ε₂ of 49 that is too damped to count as a plasmon. The lowest zero that is sharp, or has little loss, is the plasmon at 16.13 eV.", "Up to 8 eV, the mean ε₂ of the transitions between bands has a local peak of 62 at 0.6 eV. For light polarised across c, the ε₂ of the transitions between bands is already over 1 at 0.3 eV, the lowest energy that is looked at, so no onset is given. A clear window, in which it stays under 1 just above the plasmon, is looked for only where the plasmon lies under 5 eV.", "At 633 nm, depending on the polarisation, it reflects 53% across c and 55% along c, a contrast of 2 points.", "The absorption of a small sphere of it in water has no strong, clear peak between 0.5 and 5 eV, but rises to 36 μm² per μm³ by 5 eV. The sphere's plasmon needs ε₁ near −3.5 and a small ε₂.", "From 0.3 eV, the lowest energy that is looked at, to 0.82 eV, ε₁ is negative for one polarisation and positive for another, and that is the widest of several such stretches. But to count as hyperbolic it has to be larger in size than ε₂ in both, and no such range is 0.05 eV wide. Within that stretch it comes nearest at 0.44 eV, where ε is −38 + 65i across c and 35 + 81i along c.", "The remaining notes are on the crystal's structure and ground state.", "The magnetic order is undecided, since the lowest states are too close to rank with confidence. DFT often gives a metal weak moments that the real one lacks, so this one's may not be real."]}, "run_times": {"this_property": ["r²SCAN single point with independent-particle optics (10 atoms, 576 k-points, 288-point k-mesh for the optics, 172 bands, k·p interpolation between the k-points, spin-polarised): 4.1 min on 4 vCPUs (AMD EPYC)."]}}